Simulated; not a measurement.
{"step": "CCH2CH2C* + O* → CCH2CHC* + OH*", "face": "Ru(0001)", "about": "Part of a network of reactions for the thermal atomic layer deposition of Ru on itself. The slab was cut from the crystal at rev-vdW-DF2's lattice (a = 2.711, c = 4.276 Å), and is 6.4 Å thick, with its lowest 50% of atoms held. In rev-vdW-DF2's tests of this slab with Cl, CO and an adatom, a finer k-mesh than the energies' moved an energy of adsorption by up to 0.01 eV (0.5%), a wider cell (where the site was the same) by 0.01 eV (0.6%), and more held layers by 0.07 eV (3.3%), where the percentages are of those energies' mean size.", "method": "Plane-wave PAW DFT in our DFT code. rev-vdW-DF2 made the structures and vibrations, from starts that learned potentials proposed, and r²SCAN+rVV10, optB88-vdW and RPBE are single points on those structures. optB88-vdW is close kin to rev-vdW-DF2, so their agreement shows little, and RPBE has no dispersion, so it binds large fragments too weakly. A star marks what is adsorbed. Each fragment is alone in its cell on a clean face, where a film that grows is crowded and rough. Energies are electronic, with no zero-point energy unless they say so. The slab is Ru64, with its lowest 32 atoms held, in a cell of 1.02 nm² by 22.5 Å, with a dipole correction. Its k-mesh is 2×2 shifted for structures and 3×3 shifted for energies, which are extrapolated from a Gaussian smearing of 0.2 eV. Each energy had a search for lower electronic states. rev-vdW-DF2's also tested for a magnet, and the other methods have spin only where it found one. Wavenumbers are with the slab held still, so by the reduced mass the stretch of a bond to one of its atoms is too low, by up to about half where that atom is much the lighter. Reactants and products are each at their lowest found, and apart, from runs that aren't among those timed here. Atoms count as bonded within 1.22 times the sum of their covalent radii plus 0.1 Å, and hollows of different stacking aren't told apart.", "search": "The learned potential PET-MAD began 18 scans and 40 guesses with the bonds half made, and refined the lowest, which it also tried at 24 other places. Another learned potential climbed from 32 copies of the lowest tops. DFT tried 3 of the lowest paths, and a lower one may exist. Moves between sites and conformers are taken to be faster than the step. One calculator jumped between all these structures, which is the likely cause of any warning on its trajectory's energy.", "known_errors": ["Against 15 barriers of small molecules on Ru, Rh, Ir and NiAl, derived from measurements (three are those of functionals that match molecular beams, one of them RPBE), the mean absolute error was 0.41 eV (46% of the mean size) in rev-vdW-DF2, 0.50 (55%) in r²SCAN+rVV10, 0.35 (39%) in optB88-vdW and 0.16 (18%) in RPBE. On average rev-vdW-DF2 put the 7 from the gas 0.56 eV (77%) too low, the 5 splittings on the surface 0.29 eV (31%) too low and the 3 recombinations 0.28 eV (22%) too high. In rev-vdW-DF2, 29 differences between them of over 0.2 eV (0.87 on average) were 58% off, and 86% had the right sign. So rev-vdW-DF2 missed our pass mark (0.2 eV and 25%, with differences under 50% off and 85% right in sign). RPBE met it. Trends between faces are barely tested. No measured case had a halogen, a precursor or a large ligand, or was on Mo or a silicide.", "A random 162 steps were searched again on PET-MAD alone, about three times as hard and from another seed. In rev-vdW-DF2 its top was over 0.1 eV lower (about 14% of a typical barrier) in 24, and that much higher in 11. Only 10 of the lower ones were converged saddles that lead to the products, and those were at most 0.5 eV lower.", "As a test of the program alone, VASP made r²SCAN+rVV10 single points on the same structures for 1099 steps of smaller fragments without spin. Its barriers differed from our DFT code's by a mean 0.004 eV (0.6% of their mean size), and by at most 0.03."], "outcome": "The top is a saddle that was converged on DFT's forces, with a negative curvature along its mode. DFT relaxations from its two sides gave the structures before and after it. Those could stop at 0.05 eV/Å, so either may be a shelf and no true minimum.", "top_above_the_reactants_eV": {"rev-vdW-DF2": 1.53, "r²SCAN+rVV10": 1.62, "optB88-vdW": 1.62, "RPBE": 1.66, "range": "0.13 eV, 8% of their mean size (0.09 eV without RPBE)"}, "reaction_energy_eV": {"rev-vdW-DF2": 0.52, "r²SCAN+rVV10": 0.5, "optB88-vdW": 0.58, "RPBE": 0.64, "range": "0.14 eV, 25% of their mean size (0.08 eV without RPBE)", "signs": "agree"}, "rates": {"about": "By transition-state theory, at kT/h over the highest in free energy of the top and the two sides, with no tunnelling, diffusion or count of equivalent paths. Where two fragments meet, a constant is per site, and is to be multiplied by both coverages. The adsorbate's atoms vibrate harmonically on a rigid slab, with imaginary modes and those under 50 cm⁻¹ raised to that, which understates the entropy of what is loosely bound.", "°C": [200, 300, 400], "forward": {"rev-vdW-DF2_zero_point_change_to_the_top_eV": -0.15, "rev-vdW-DF2_prefactor_over_the_top_at_300_°C_per_s": "2.9e+12", "log10_rate_constant_per_s": {"rev-vdW-DF2": [-2.2, 0.4, 2.2], "r²SCAN+rVV10": [-3.2, -0.4, 1.5], "optB88-vdW": [-3.2, -0.5, 1.5], "RPBE": [-3.7, -0.9, 1.2], "range": [1.5, 1.3, 1.0], "range_without_RPBE": [1.0, 0.9, 0.7]}}, "backward": {"rev-vdW-DF2_zero_point_change_to_the_top_eV": -0.11, "rev-vdW-DF2_prefactor_over_the_top_at_300_°C_per_s": "2.5e+12", "log10_rate_constant_per_s": {"rev-vdW-DF2": [2.9, 4.6, 5.7], "r²SCAN+rVV10": [1.7, 3.5, 4.8], "optB88-vdW": [2.6, 4.3, 5.5], "RPBE": [2.7, 4.4, 5.6], "range": [1.2, 1.1, 0.9], "range_without_RPBE": [1.2, 1.1, 0.9]}}}, "in_rev-vdW-DF2": {"apart": {"CCH2CH2C*": "C to 3 Ru (×2)", "O*": "O to 3 Ru", "CCH2CHC*": "C to 3 Ru (×2); C to 1 Ru", "OH*": "O to 3 Ru"}, "along_the_path": {"before": {"eV_against_the_top_on_the_structures_mesh": -1.18, "parting_C5–H6_Å": 1.1, "forming_H6–O9_Å": 3.58, "bonded": "C to 3 Ru (×2); O to 3 Ru"}, "top": {"eV_against_the_top_on_the_structures_mesh": 0.0, "parting_C5–H6_Å": 1.42, "forming_H6–O9_Å": 1.33, "bonded": "C to 3 Ru (×2); C to 1 Ru; O to 2 Ru"}, "after": {"eV_against_the_top_on_the_structures_mesh": -0.75, "parting_C5–H6_Å": 3.41, "forming_H6–O9_Å": 0.97, "bonded": "C to 3 Ru (×2); C to 1 Ru; O to 3 Ru"}}, "at_the_top": {"bonds_to_the_slab_Å": {"C1–Ru(s)": [2.01, 2.03, 2.06], "C5–Ru(s)": [2.51], "C8–Ru(s)": [2.01, 2.02, 2.04], "O9–Ru(s)": [2.0, 2.08]}, "own_bonds_Å": {"C1–C2": 1.51, "C2–H3": 1.1, "C2–H4": 1.1, "C2–C5": 1.56, "C5–H7": 1.1, "C5–C8": 1.45}, "bader_charge_e": -1.52, "bader_charges_e": {"C1": -0.49, "C2": 0.06, "H3": 0.04, "H4": 0.04, "C5": -0.15, "H6": 0.32, "H7": 0.06, "C8": -0.5, "O9": -0.89}, "work_function_eV": {"clean": 5.3, "with_it": 4.91}, "d_band_centre_of_the_bonded_atoms_when_clean_eV": -1.46, "largest_move_of_a_slab_atom_Å": 0.13, "wavenumbers_cm-1": "1551i 183 229 259 332 382 406 423 457 510 528 551 664 827 857 899 1030 1075 1096 1119 1177 1241 1292 1400 2917 2969 2997", "structure_Å": "C1 0.00 0.00 1.31; C2 0.09 -0.65 2.67; H3 0.95 -0.25 3.23; H4 -0.82 -0.52 3.27; C5 0.36 -2.16 2.35; H6 -1.00 -2.33 1.94; H7 0.45 -2.84 3.22; C8 1.33 -2.27 1.28; O9 -2.21 -1.90 1.62; Ru(s) -1.47 -0.74 0.07; Ru(s) 1.39 -0.68 0.02; Ru(s) -0.01 1.64 0.12; Ru(s) -0.06 -3.11 0.07; Ru(s) 2.74 -3.09 0.11; Ru(s) -2.72 -3.04 0.05"}}, "run_times": ["a search for a fragment's poses with the learned potential PET-MAD (72 atoms): 696 s on 16 vCPUs (Intel Xeon).", "a search for a step's saddles with the learned potential PET-MAD (73 atoms): 1,036 s on 16 vCPUs (Intel Xeon).", "rev-vdW-DF2 search for a saddle and its ends in our DFT code, with the learned potential PET-MAD choosing the steps, 2 runs (73 atoms): 470 to 1,077 s each on 16 vCPUs (AMD EPYC, Intel Xeon).", "rev-vdW-DF2 relaxation of a slab in our DFT code (64 atoms): 29 s on 16 vCPUs (AMD EPYC).", "rev-vdW-DF2 single point on a slab in our DFT code, with a search for lower electronic states, 3 runs (64 to 73 atoms): 16 to 693 s each on 16 vCPUs (AMD EPYC, Intel Xeon).", "r²SCAN+rVV10 single point on a slab in our DFT code, with a search for lower electronic states, 2 runs (64 to 73 atoms): 130 to 162 s each on 16 vCPUs (AMD EPYC).", "optB88-vdW single point on a slab in our DFT code, with a search for lower electronic states, 2 runs (64 to 73 atoms): 32 to 55 s each on 16 vCPUs (AMD EPYC).", "RPBE single point on a slab in our DFT code, with a search for lower electronic states, 2 runs (64 to 73 atoms): 24 to 39 s each on 16 vCPUs (AMD EPYC).", "searches for saddles and their ends with a learned potential, and not DFT (73 atoms): 19 s on one shared H100.", "rev-vdW-DF2 force constants of an adsorbate by finite differences in our DFT code, 2 runs (73 atoms): 712 to 846 s each on 16 vCPUs (Intel Xeon)."]}